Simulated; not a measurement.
{"step": "Ni(CH2CHCH2)(Cp)* → Ni(CH2CHCH)(Cp)* + H*", "abbreviations": {"Cp": "cyclopentadienyl, C5H5"}, "face": "Ni₂Al₃(10-11)", "about": "Part of a network of reactions for the thermal atomic layer deposition of Ni2Al3 on itself. The slab was cut from the crystal at rev-vdW-DF2's lattice (a = 4.023, c = 4.895 Å), and is 8.5 Å thick, with its lowest 56% of atoms held and Al outermost. In rev-vdW-DF2 it had the lowest surface energy of 27 endings of 9 low-index faces that aren't polar, each in its smallest cell, at chemical potentials midway between those of the film's equilibria with its two neighbouring solids. In rev-vdW-DF2's tests of this slab with Cl, CO and an adatom, a finer k-mesh than the energies' moved an energy of adsorption by up to 0.01 eV (0.9%), a wider cell (where the site was the same) by 0.01 eV (0.9%), and more held layers by 0.04 eV (2.9%), where the percentages are of those energies' mean size.", "method": "Plane-wave PAW DFT in our DFT code. rev-vdW-DF2 made the structures and vibrations, from starts that learned potentials proposed, and r²SCAN+rVV10, optB88-vdW and RPBE are single points on those structures. optB88-vdW is close kin to rev-vdW-DF2, so their agreement shows little, and RPBE has no dispersion, so it binds large fragments too weakly. A star marks what is adsorbed. Each fragment is alone in its cell on a clean face, where a film that grows is crowded and rough. Energies are electronic, with no zero-point energy unless they say so. The slab is Al60Ni30, with its lowest 50 atoms held, in a cell of 1.21 nm² by 27.5 Å, with a dipole correction. Its k-mesh is 2×2 shifted for structures and 3×3 for energies, which are extrapolated from a Gaussian smearing of 0.2 eV. Each energy had a search for lower electronic states. rev-vdW-DF2's also tested for a magnet, and the other methods have spin only where it found one. Wavenumbers are with the slab held still, so by the reduced mass the stretch of a bond to one of its atoms is too low, by up to about half where that atom is much the lighter. Reactants and products are each at their lowest found, and apart, from runs that aren't among those timed here. For a metal complex that any cycle doses, a whole silane, H2, O2, O3 and N2O, that is only among the forms in which it lands from the gas. Free molecules and solids were relaxed in rev-vdW-DF2 too, in cells and meshes of their own, and each method has one cutoff for them and the slab. Atoms count as bonded within 1.22 times the sum of their covalent radii plus 0.1 Å, and hollows of different stacking aren't told apart.", "search": "The learned potential PET-MAD began 36 scans and 80 guesses with the bonds half made, and refined the lowest, which it also tried at 24 other places. Another learned potential climbed from 32 copies of the lowest tops. DFT tried 3 of the lowest paths, and a lower one may exist. Moves between sites and conformers are taken to be faster than the step. One calculator jumped between all these structures, which is the likely cause of any warning on its trajectory's energy.", "known_errors": ["Against 15 barriers of small molecules on Ru, Rh, Ir and NiAl, derived from measurements (three are those of functionals that match molecular beams, one of them RPBE), the mean absolute error was 0.41 eV (46% of the mean size) in rev-vdW-DF2, 0.50 (55%) in r²SCAN+rVV10, 0.35 (39%) in optB88-vdW and 0.16 (18%) in RPBE. On average rev-vdW-DF2 put the 7 from the gas 0.56 eV (77%) too low, the 5 splittings on the surface 0.29 eV (31%) too low and the 3 recombinations 0.28 eV (22%) too high. In rev-vdW-DF2, 29 differences between them of over 0.2 eV (0.87 on average) were 58% off, and 86% had the right sign. So rev-vdW-DF2 missed our pass mark (0.2 eV and 25%, with differences under 50% off and 85% right in sign). RPBE met it. Trends between faces are barely tested. No measured case had a halogen, a precursor or a large ligand, or was on Mo or a silicide.", "In all 26 whole reactions that were checked against tabulated enthalpies (of metal halides, carbonyls and RuO₄), all four methods put the way from the gaseous precursor to the film too far uphill, by a mean 1.6 to 1.9 eV a molecule (47% to 57% of the mean size). Their spread doesn't show this error, and how it's shared among the steps is unknown.", "A random 162 steps were searched again on PET-MAD alone, about three times as hard and from another seed. In rev-vdW-DF2 its top was over 0.1 eV lower (about 14% of a typical barrier) in 24, and that much higher in 11. Only 10 of the lower ones were converged saddles that lead to the products, and those were at most 0.5 eV lower.", "As a test of the program alone, VASP made r²SCAN+rVV10 single points on the same structures for 1099 steps of smaller fragments without spin. Its barriers differed from our DFT code's by a mean 0.004 eV (0.6% of their mean size), and by at most 0.03."], "outcome": "The top is a saddle that was converged on DFT's forces, with a negative curvature along its mode. DFT relaxations from its two sides gave the structures before and after it. Those could stop at 0.05 eV/Å, so either may be a shelf and no true minimum.", "top_above_the_reactants_eV": {"rev-vdW-DF2": 0.53, "r²SCAN+rVV10": 0.6, "optB88-vdW": 0.56, "RPBE": 0.62, "range": "0.09 eV, 16% of their mean size (0.07 eV without RPBE)"}, "top_above_the_free_molecule_eV": {"rev-vdW-DF2": -0.62, "r²SCAN+rVV10": -0.66, "optB88-vdW": -0.7, "RPBE": 0.24, "range": "0.94 eV, 169% of their mean size (0.08 eV without RPBE)", "signs": "differ, but only by RPBE's"}, "reaction_energy_eV": {"rev-vdW-DF2": -2.32, "r²SCAN+rVV10": -2.32, "optB88-vdW": -2.44, "RPBE": -1.79, "range": "0.65 eV, 29% of their mean size (0.12 eV without RPBE)", "signs": "agree"}, "rates": {"about": "By transition-state theory, at kT/h over the highest in free energy of the top and the two sides, with no tunnelling, diffusion or count of equivalent paths. Where two fragments meet, a constant is per site, and is to be multiplied by both coverages. The adsorbate's atoms vibrate harmonically on a rigid slab, with imaginary modes and those under 50 cm⁻¹ raised to that, which understates the entropy of what is loosely bound.", "°C": [200, 300, 400], "forward": {"rev-vdW-DF2_zero_point_change_to_the_top_eV": -0.11, "rev-vdW-DF2_prefactor_over_the_top_at_300_°C_per_s": "5.6e+12", "log10_rate_constant_per_s": {"rev-vdW-DF2": [8.1, 9.0, 9.6], "r²SCAN+rVV10": [7.4, 8.4, 9.1], "optB88-vdW": [7.8, 8.7, 9.4], "RPBE": [7.2, 8.3, 9.0], "range": [0.9, 0.7, 0.6], "range_without_RPBE": [0.7, 0.6, 0.5]}}, "backward": {"rev-vdW-DF2_zero_point_change_to_the_top_eV": 0.03, "rev-vdW-DF2_prefactor_over_the_top_at_300_°C_per_s": "9.4e+12", "log10_rate_constant_per_s": {"rev-vdW-DF2": [-17.8, -12.4, -8.7], "r²SCAN+rVV10": [-18.5, -13.0, -9.2], "optB88-vdW": [-19.3, -13.7, -9.7], "RPBE": [-13.0, -8.5, -5.3], "range": [6.3, 5.2, 4.4], "range_without_RPBE": [1.5, 1.3, 1.0]}}, "from_the_gas": {"about": "Of an ideal gas that is trapped at every collision, and then either leaves or takes this step, on 15 sites a nm².", "collisions_per_site_and_s_at_10_Pa": [6300.0, 5700.0, 5300.0], "log10_chance_per_collision": {"rev-vdW-DF2": [0.0, 0.0, -0.1], "r²SCAN+rVV10": [0.0, 0.0, 0.0], "optB88-vdW": [0.0, 0.0, 0.0], "RPBE": [-6.4, -6.0, -5.7], "range": [6.4, 6.0, 5.7], "range_without_RPBE": [0.0, 0.0, 0.1]}}}, "in_rev-vdW-DF2": {"apart": {"Ni(CH2CHCH2)(Cp)*": "C to 1 Al (×2)", "Ni(CH2CHCH)(Cp)*": "Ni to 4 Al; C to 1 Al (×3)", "H*": "H to 1 Al"}, "along_the_path": {"before": {"eV_against_the_top_on_the_structures_mesh": -0.55, "parting_C2–H3_Å": 1.1, "bonded": "C to 1 Al (×2); H to 1 Al"}, "top": {"eV_against_the_top_on_the_structures_mesh": 0.0, "parting_C2–H3_Å": 1.65, "bonded": "C to 1 Al (×2)"}, "after": {"eV_against_the_top_on_the_structures_mesh": -1.29, "parting_C2–H3_Å": 2.79, "bonded": "Ni to 1 Al; C to 1 Al (×2); H to 1 Al"}}, "at_the_top": {"bonds_to_the_slab_Å": {"C2–Al(s)": [2.05], "C7–Al(s)": [2.05]}, "own_bonds_Å": {"Ni1–C2": 1.97, "Ni1–H3": 1.47, "Ni1–C5": 1.99, "C2–C5": 1.48, "C5–C7": 1.5, "Ni1–C10": 2.17, "Ni1–C12": 2.09, "C10–C12": 1.45, "Ni1–C14": 2.08, "C12–C14": 1.42, "Ni1–C16": 2.07, "C14–C16": 1.44, "Ni1–C18": 2.2, "C10–C18": 1.41, "C16–C18": 1.43}, "bader_charge_e": -1.48, "bader_charges_e": {"Ni1": 0.51, "C2": -0.78, "C5": -0.23, "C7": -0.59, "C10": -0.11, "C12": -0.12, "C14": -0.11, "C16": -0.12, "C18": -0.09}, "work_function_eV": {"clean": 3.87, "with_it": 4.03}, "largest_move_of_a_slab_atom_Å": 0.45, "wavenumbers_cm-1": "618i 27 34 44 85 95 119 124 199 247 285 299 354 429 452 506 554 577 582 608 654 741 770 786 811 819 825 864 870 873 897 976 1002 1003 1036 1039 1044 1107 1132 1182 1242 1325 1326 1338 1388 1393 1428 1986 2860 2929 2937 2983 3125 3131 3140 3148 3157", "structure_Å": "Ni1 0.00 0.00 3.91; C2 0.30 0.17 1.97; H3 0.05 -1.12 2.96; H4 1.30 0.66 2.08; C5 -0.79 1.06 2.42; H6 -0.52 2.10 2.66; C7 -2.26 0.84 2.22; H8 -2.56 -0.18 2.53; H9 -2.83 1.55 2.85; C10 0.70 1.30 5.50; H11 1.04 2.33 5.39; C12 -0.67 0.88 5.68; H13 -1.53 1.54 5.75; C14 -0.69 -0.54 5.79; H15 -1.56 -1.16 5.96; C16 0.66 -0.99 5.60; H17 0.99 -2.03 5.61; C18 1.52 0.15 5.48; H19 2.60 0.12 5.34; Al(s) 0.40 -0.97 0.26; Al(s) -2.87 0.97 0.27"}}, "notes": ["Ni(CH2CHCH2)(Cp)* is taken as it lands from the gas, with no full bond from its Ni to the slab. A form with one may be much lower, and may be the one in which it lands on another face."], "run_times": ["a search for a fragment's poses with the learned potential PET-MAD (109 atoms): 1,379 s on 16 vCPUs (Intel Xeon).", "a search for a step's saddles with the learned potential PET-MAD (109 atoms): 4,451 s on 16 vCPUs (AMD EPYC).", "rev-vdW-DF2 search for a saddle and its ends in our DFT code, with the learned potential PET-MAD choosing the steps, 2 runs (109 atoms): 855 to 2,211 s each on 16 vCPUs (AMD EPYC, Intel Xeon).", "rev-vdW-DF2 relaxation of a slab in our DFT code (90 atoms): 31 s on 16 vCPUs (AMD EPYC).", "rev-vdW-DF2 single point on a slab in our DFT code, with a search for lower electronic states, 3 runs (90 to 109 atoms): 22 to 587 s each on 16 vCPUs (AMD EPYC, Intel Xeon).", "r²SCAN+rVV10 single point on a slab in our DFT code, with a search for lower electronic states, 2 runs (90 to 109 atoms): 206 to 209 s each on 16 vCPUs (AMD EPYC, Intel Xeon).", "optB88-vdW single point on a slab in our DFT code, with a search for lower electronic states, 2 runs (90 to 109 atoms): 81 to 123 s each on 16 vCPUs (Intel Xeon).", "RPBE single point on a slab in our DFT code, with a search for lower electronic states, 2 runs (90 to 109 atoms): 71 to 205 s each on 16 vCPUs (Intel Xeon).", "searches for saddles and their ends with a learned potential, and not DFT (109 atoms): 32 s on one shared H100.", "rev-vdW-DF2 force constants of an adsorbate by finite differences in our DFT code, 4 runs (109 atoms): 369 to 1,592 s each on 16 vCPUs (AMD EPYC, Intel Xeon)."]}